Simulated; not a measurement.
{"formula": "Bi10Mo3O24", "space_group": "C2", "property": "point defect", "of": {"defect": "Cl on O's site", "site": ["O", "4c", 0.1757, 0.1386, 0.8372]}, "method": {"name": "HSE06 supercell at one k-point, with the atoms held where r²SCAN left them after a search in PBEsol, and corrected for its size", "program": "VASP 6.6.1, with our DFT code for the band gap and the permittivities, and pydefect 0.10.1 for the correction", "known_error": "Twenty donors' levels were 0.13 eV from measured ones on average, but the eight deeper than 0.1 eV were 0.3 off and the worst 1.2."}, "notes": ["Charges from +1 to −1 were calculated, in a supercell of 74 atoms whose images lie 10.4 Å apart. There, at one mean-value k-point, away from Γ, VASP relaxed 14 defect structures with PBEsol, and then, with r²SCAN, the best at each charge that the defect held. A relaxation stops, often at its first step in the second functional, once it is predicted to gain under 4 meV more in the first or 8 meV in the second, and that gain is counted. One that runs out of steps may have up to 50 meV left. The size correction (after Kumagai and Oba) uses a static permittivity of 24 to 39 by axis. Of three sites it is on the one that is lowest at a charge of +1, by 0.20 and 0.26 eV in PBEsol. Its other charges were started only there, and on another site its levels may differ. Of the 13 sites that O has, only three were calculated.", "Each charge's spin was chosen at a k-point that splits degenerate levels, and in PBEsol unless another came close there, so a higher one may be the true one. Only the nearest neighbours are listed, so longer bonds may be left out.", "In such a compound of Bi and Mo, HSE06's gap may be too wide as well as too narrow, and the levels' depths err with it.", "The remaining notes are on the crystal's structure and ground state.", "With spin–orbit coupling a gap in r²SCAN is usually too narrow, so it needn't be nearer the real one than the gap without."], "caution": "Some of these results are doubtful; see the notes after them.", "values": {"host_band_gap_eV": 3.82, "stable_charges": null, "transition_levels": [{"charges": "+1/0", "above_valence_band_eV": 2.48, "below_conduction_band_eV": 1.34}, {"charges": "0/-1", "above_valence_band_eV": null, "below_conduction_band_eV": null}]}, "structure": {"cell": {"a": 23.734, "b": 5.658, "c": 8.729, "beta": 95.89}, "sites": [["Bi", "4c", 0.0367, 0.0003, 0.324], ["Bi", "4c", 0.0759, 0.5, 0.5907], ["Bi", "4c", 0.1483, 0.4789, 0.2475], ["Bi", "4c", 0.1929, 0.9182, 0.5458], ["Bi", "4c", 0.2397, 0.4764, 0.8126], ["Mo", "2a", 0, 0.5169, 0], ["Mo", "4c", 0.1265, 0.9575, 0.9251], ["O", "2b", 0, 0.2047, 0.5], ["O", "2b", 0, 0.7186, 0.5], ["O", "4c", 0.0102, 0.3472, 0.8353], ["O", "4c", 0.06, 0.6987, 0.0512], ["O", "4c", 0.0757, 0.892, 0.7666], ["O", "4c", 0.1029, 0.2669, 0.405], ["O", "4c", 0.1086, 0.1364, 0.0813], ["O", "4c", 0.1084, 0.7557, 0.4247], ["O", "4c", 0.171, 0.7153, 0.9892], ["O", "4c", 0.1757, 0.1386, 0.8372], ["O", "4c", 0.1757, 0.5725, 0.6438], ["O", "4c", 0.222, 0.7493, 0.3478], ["O", "4c", 0.2231, 0.2642, 0.313]], "relaxed_in": "r²SCAN", "starting_structure": "a calculated one from the Materials Project"}, "ground_state": {"method": "r²SCAN", "program": "our DFT code", "energy_above_hull_meV_per_atom": 0, "magnetic_order": "none"}, "notes_on_the_results": {"notes": ["VASP then ran HSE06 on three of the defect's structures and on the perfect cell, with the atoms held. Those are the states that were stable in r²SCAN or might become so, and the hybrid hasn't tested any other charge. The valence-band top is the perfect cell's highest level, moved by r²SCAN's step from its k-point to the true top, and the gap of 3.8 eV is HSE06's by our DFT code. These values leave out spin–orbit coupling, which narrows the ground state's gap by 0.12 eV.", "The study in r²SCAN has these doubts. At a charge of −1, but for the move of the conduction-band bottom to HSE06's, electrons are bound hardly more deeply than in the perfect crystal, if at all, and may lie on the host. So that charge isn't counted. Whether a charge more negative than 0 is stable isn't known, since that turns on an energy that this method can't give. The hybrid ran only on its structures, so a level beside a charge of −1 isn't settled here either.", "As the Fermi level rises through the gap, the defect's charge seems to go from +1 to 0, then −1. (+1/0) lies 2.48 eV above the valence-band top and 1.34 eV below the conduction-band bottom. (0/−1) isn't settled, and came out 3.12 eV above the valence-band top and 0.70 eV below the conduction-band bottom.", "Counting from the valence-band top, the study from r²SCAN's energies, in the same gap, has (+1/0) at 2.53 eV; (0/−1) at 3.07 eV. Not all of that study's levels are settled.", "At a charge of +1, it has 1 Mo at 2.51 Å, 1 Bi at 2.77 Å and 3 O at 2.84 to 2.97 Å, where O had 1 Mo at 1.78 Å, 1 Bi at 2.46 Å and 3 O at 2.75 to 2.79 Å, and lies 0.3 Å off the site, and one Mo atom has moved 0.7 Å away from the defect's site. At a charge of 0, with one unpaired electron and 80% of the atoms' spin on one Mo, it has 1 Mo at 2.46 Å, 1 Bi at 2.77 Å and 2 O at 2.92 to 2.99 Å, where O had 1 Mo at 1.78 Å, 1 Bi at 2.46 Å and 2 O at 2.75 to 2.79 Å, and lies 0.3 Å off the site. At a charge of −1, with two unpaired electrons and 80% of the atoms' spin on one Mo, it has 1 Mo at 2.45 Å, 1 Bi at 2.75 Å and 1 O at 2.96 Å, where O had 1 Mo at 1.78 Å, 1 Bi at 2.46 Å and 1 O at 2.75 Å.", "At a charge of −1, HSE06 leaves a force of 0.9 eV/Å, net of any in the perfect cell, on an atom, so that state might gain up to some tenths of an eV by relaxing.", "The remaining notes are on the crystal's structure and ground state.", "The ground state's band edges weren't searched for again with spin–orbit coupling, so its gap with that may be too wide.", "Without spin–orbit coupling, a wide gap in r²SCAN of an oxide of Bi is typically within about 10% of the measured edge of absorption."]}, "run_times": {"this_property": ["Our DFT code, r²SCAN single point (37 atoms, 25 k-points): 18 s on 16 vCPUs (AMD EPYC).", "Our DFT code, HSE06 single point with band energies (37 atoms, 15 k-points, bands at 4 k-points): 6.4 min on 16 vCPUs (AMD EPYC).", "Our DFT code, r²SCAN single point with band energies (37 atoms, 36 k-points, bands at 4 k-points): 24 s on 16 vCPUs (AMD EPYC).", "Our DFT code, r²SCAN DFPT Γ-point phonons, permittivity and Born charges with their ground state (37 atoms, 25 k-points, further k-points of its own for the field's response): 4.8 min on 16 vCPUs (AMD EPYC).", "Our DFT code, r²SCAN DFPT Γ-point phonons with their ground state (37 atoms, 80 k-points): 26 min on 16 vCPUs (AMD EPYC).", "pydefect, finite-size charge corrections, 14 runs: 2 to 3 s each on 4 vCPUs (AMD EPYC), summing to 30 s.", "Its runs, timed or not, include those on the perfect crystal, and the semilocal search for the defect's structures."]}}